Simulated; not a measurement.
{"formula": "La8SbP3Te4", "space_group": "R-3m", "property": "Bader charges", "method": {"name": "r²SCAN+rVV10, with Bader's analysis of the density", "program": "our DFT code", "known_error": "In our tests on over 100 crystals, our DFT code's and VASP's mean charges of an element differed by 0.01 e in the median, and by about 0.3 e at most, in perchlorates, where our DFT code's match a calculation with all the electrons."}, "notes": ["A Bader charge is not an oxidation state: in a salt it's usually smaller, and in an alloy it also counts how the atoms share the space.", "Our own script averages the atoms' charges, and gives any maximum of the density on a bond between two like atoms of a non-metal or metalloid to those atoms.", "Electrons between the atoms, as in an electride, count as an atom's unless the density has a maximum there.", "The values leave out spin–orbit coupling."], "structure": {"cell": {"a": 8.843, "c": 22.323}, "sites": [["La", "6c", 0, 0, 0.2613], ["La", "18h", 0.16, 0.84, 0.592], ["Sb", "3a", 0, 0, 0], ["P", "9e", 0.5, 0, 0], ["Te", "3b", 0, 0, 0.5], ["Te", "9d", 0.5, 0, 0.5]], "relaxed_in": "r²SCAN+rVV10", "starting_structure": "a calculated one from the Alexandria database"}, "values": {"mean_charges_e": {"La": 1.59, "Sb": -1.68, "P": -1.88, "Te": -1.35}, "mean_basin_volumes_Å3": {"La": 23.8, "Sb": 41.3, "P": 33.9, "Te": 42.6}}, "ground_state": {"method": "r²SCAN+rVV10", "program": "our DFT code", "energy_above_hull_meV_per_atom": 16, "magnetic_order": "none"}, "run_times": {"this_property": ["Our DFT code, r²SCAN+rVV10 single point with Bader charges (16 atoms, 432 k-points): 29 s on 16 vCPUs (AMD EPYC)."]}}